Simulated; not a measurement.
{"formula": "Zr4Rh", "space_group": "Cc", "property": "electric field gradients and quadrupole couplings", "method": {"name": "r²SCAN", "program": "dft", "known_error": "In our tests on 74 crystals, 83 quadrupole couplings of various elements lay typically 10% from the measured ones, and within 25% four times in five, though small ones can be far off."}, "notes": ["The gradients are for atoms at rest. Vzz is the tensor's principal value of largest size. A coupling is the size of eQVzz/h, for the isotope's tabulated quadrupole moment Q (Stone, IAEA, INDC(NDS)-0833, 2021). A site's number counts its element's sites in the structure's order.", "The remaining notes are on the crystal's structure and ground state.", "Another structure of this formula, one from Alexandria in space group I4/m, lies 74 meV per atom below the crystal."], "caution": "Some of these results are doubtful; see the notes after them.", "structure": {"cell": {"a": 5.766, "b": 14.104, "c": 5.732, "beta": 115.49}, "sites": [["Zr", "4a", 0, 0.049, 0], ["Zr", "4a", 0.0184, 0.4425, 0.9446], ["Zr", "4a", 0.3001, 0.2517, 0.2706], ["Zr", "4a", 0.3348, 0.1573, 0.8054], ["Rh", "4a", 0.3915, 0.3552, 0.853]], "relaxed_in": "r²SCAN", "starting_structure": "a calculated one from the Alexandria database"}, "values": {"sites": {"Zr1": {"Vzz_1e21_V_per_m2": -7.82, "asymmetry": 0.42, "Vzz_axis": "at 30° to its shortest bond (to Rh)", "isotope": "91Zr", "quadrupole_coupling_size_MHz": 33.3, "highest_NQR_line_MHz": 9.66}, "Zr2": {"Vzz_1e21_V_per_m2": 8.46, "asymmetry": 0.33, "Vzz_axis": "at 72° to its shortest bond (to Rh)", "isotope": "91Zr", "quadrupole_coupling_size_MHz": 36.0, "highest_NQR_line_MHz": 10.6}, "Zr3": {"Vzz_1e21_V_per_m2": 6.47, "asymmetry": 0.16, "Vzz_axis": "at 48° to its shortest bond (to Zr)", "isotope": "91Zr", "quadrupole_coupling_size_MHz": 27.6, "highest_NQR_line_MHz": 8.22}, "Zr4": {"Vzz_1e21_V_per_m2": 3.23, "asymmetry": 0.84, "Vzz_axis": "at 82° to its shortest bond (to Rh)", "isotope": "91Zr", "quadrupole_coupling_size_MHz": 13.7, "highest_NQR_line_MHz": 3.73}, "Rh": {"Vzz_1e21_V_per_m2": 2.84, "asymmetry": 0.2}}}, "ground_state": {"method": "r²SCAN", "program": "dft", "energy_above_hull_meV_per_atom": 93, "magnetic_order": "none"}, "notes_on_the_results": {"notes": ["At Rh, a coarser mesh of k-points may change the gradient by up to a quarter, or by 0.04 × 10²¹ V/m² where it is small.", "Where the asymmetry is near 1, Vzz's sign and axis say little."]}, "run_times": {"this_property": ["r²SCAN single point with electric field gradients, 2 runs (10 atoms): 36 s (1,920 k-points) and 41 s (1,056 k-points) on 16 vCPUs."]}}